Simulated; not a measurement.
{"formula": "Ba2CaUO6", "space_group": "C2/m", "property": "point defect", "of": {"defect": "La on Ca's site"}, "method": {"name": "HSE06 supercell at one k-point, with the atoms held where r²SCAN left them after a search in PBEsol, and corrected for its size", "program": "VASP 6.6.1, with our DFT code for the band gap and the permittivities, and pydefect 0.10.1 for the correction"}, "notes": ["Charges from +1 to −1 were calculated, in a supercell of 60 atoms whose images lie 10.6 Å apart. There, at one mean-value k-point, away from Γ, VASP relaxed twelve defect structures with PBEsol, and then, with r²SCAN, the best at each charge that the defect held. A relaxation stops, often at its first step in the second functional, once it is predicted to gain under 4 meV more in the first or 8 meV in the second, and that gain is counted. One that runs out of steps may have up to 50 meV left. The size correction (after Kumagai and Oba) uses a static permittivity of 14.0 to 19.5 by axis.", "Where La has a partly filled d or f shell, its levels are less sure, since its structures and spins come from semilocal functionals, and a hybrid too can misplace such a shell. Much of the conduction-band bottom lies on U, whose 5f levels r²SCAN misplaces, so the defect's levels are less sure than usual.", "Each charge's spin was chosen at a k-point that splits degenerate levels, and in PBEsol unless another came close there, so a higher one may be the true one. Only the nearest neighbours are listed, so longer bonds may be left out.", "The remaining notes are on the crystal's structure and ground state.", "Where empty 5f levels set the gap, that in r²SCAN can be far narrower than a hybrid functional's, and we haven't tested it against measurement.", "With spin–orbit coupling a gap in r²SCAN is usually too narrow, so it needn't be nearer the real one than the gap without."], "caution": "Some of these results are doubtful; see the notes after them.", "values": {"host_band_gap_eV": 4.11, "stable_charges": null, "transition_levels": [{"charges": "+1/-1", "above_valence_band_eV": null, "below_conduction_band_eV": null}]}, "structure": {"cell": {"a": 10.617, "b": 6.117, "c": 6.193, "beta": 125.52}, "sites": [["Ba", "4i", 0.2502, 0, 0.7431], ["Ca", "2a", 0, 0, 0], ["U", "2d", 0, 0.5, 0.5], ["O", "4i", 0.2652, 0, 0.1902], ["O", "8j", 0.0413, 0.2621, 0.3063]], "relaxed_in": "r²SCAN", "starting_structure": "a calculated one from the Alexandria database"}, "ground_state": {"method": "r²SCAN", "program": "our DFT code", "energy_above_hull_meV_per_atom": 0, "magnetic_order": "none"}, "notes_on_the_results": {"notes": ["VASP then ran HSE06 on three of the defect's structures and on the perfect cell, with the atoms held. Those are the states that were stable in r²SCAN or might become so, with any other spin that lay lowest in PBEsol but that neither of the two could hold, and the hybrid hasn't tested any other charge. The valence-band top is the perfect cell's highest level, moved by r²SCAN's step from its k-point to the true top, and the gap of 4.1 eV is HSE06's by our DFT code. These values leave out spin–orbit coupling, which narrows the ground state's gap by 0.29 eV.", "The study in r²SCAN has these doubts. At a charge of −1, but for the move of the conduction-band bottom to HSE06's, electrons are bound hardly more deeply than in the perfect crystal, if at all, and may lie on the host. So that charge isn't counted. Whether a charge more negative than 0 is stable isn't known, since that turns on an energy that this method can't give. The hybrid ran only on its structures, so a level beside a charge of −1 isn't settled here either.", "As the Fermi level rises through the gap, the defect's charge seems to go from +1 to −1. (+1/−1) isn't settled, and came out 3.39 eV above the valence-band top and 0.73 eV below the conduction-band bottom. It takes more than one electron at once (negative U), and there the charge 0 lies 0.11 eV higher.", "Counting from the valence-band top, the study from r²SCAN's energies, in the same gap, has (+1/0) at 3.06 eV; (0/−1) at 3.10 eV. Not all of that study's levels are settled.", "At a charge of +1, it has 6 O at 2.35 Å, where Ca had 6 O at 2.33 Å. At a charge of −1, with two unpaired electrons and 89% of the atoms' spin on two U, it has 6 O at 2.34 Å, where Ca had 6 O at 2.33 Å.", "At a charge of 0, HSE06 leaves a force of 2.5 eV/Å, net of any in the perfect cell, on an atom of a localised state that misses being stable by 0.11 eV, so that state might gain up to some tenths of an eV by relaxing.", "HSE06 often makes so wide a gap too narrow, by a few tenths of an eV or, in the widest, by over 2 eV, so levels may lie further from one edge or both than is given, and one just inside the true gap may be missed.", "Another form of this crystal is 1 meV per atom lower, so this one may be unstable to a distortion that this supercell can't hold."], "on_the_method": {"known_error": "Twenty donors' levels were 0.13 eV from measured ones on average, but the eight deeper than 0.1 eV were 0.3 off and the worst 1.2."}}, "run_times": {"this_property": ["Our DFT code, r²SCAN single point (10 atoms, 60 k-points): 7 s on 4 vCPUs (Intel Xeon).", "Our DFT code, HSE06 single point with band energies (10 atoms, 60 k-points, bands at 7 k-points): 62 s on 16 vCPUs (Intel Xeon).", "Our DFT code, r²SCAN single point with band energies (10 atoms, 5×5×5 k-mesh, bands at 4 k-points): 13 s on 4 vCPUs (Intel Xeon).", "Our DFT code, r²SCAN DFPT Γ-point phonons, permittivity and Born charges with their ground state (10 atoms, 108 k-points, 288-point k-mesh for the field's response in a reduced basis, 768-point k-mesh for the sum of the electric susceptibility): 11 min on 16 vCPUs (Intel Xeon).", "pydefect, finite-size charge corrections, 14 runs: 1 to 3 s each on 4 vCPUs (AMD EPYC), summing to 31 s.", "Its runs, timed or not, include those on the perfect crystal, and the semilocal search for the defect's structures."]}}